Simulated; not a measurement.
{"material": "SrRu2P2", "space_group": "I4/mmm (139)", "method": "Plane-wave PAW DFT in our DFT code, on a perfect, fully ordered crystal, which may really be disordered, or stable only at another pressure or temperature. The main method, r²SCAN, relaxed it at 0 K within its space group, and searched its primitive cell for a lower electronic or magnetic state. Its Fermi surface is in r²SCAN, PBEsol, LAK (the meta-GGA of Lebeda, Aschebrock and Kümmel), HSE06 and r²SCAN with spin–orbit coupling, all from that structure and any moments, with no further search. Spin–orbit coupling is left out unless it's named. The interpolated bands were cut into sheets at a row of energies, for a thermal mean at 295 K, and Chambers's formula was summed over the electrons' semiclassical orbits on them, without magnetic breakdown. Except in any section on phonons, the scattering isn't calculated. Every state is assumed to have either the same mean free path λ or the same relaxation time, whose size then cancels from the weak-field Hall coefficient.", "definitions": "The Hall tensor R is that of E = (R B) × J, and is negative for electrons. Its mean is a third of its trace. The Hall density is 1/|eR|, from that mean, and counts the carriers only for a single round pocket. ρλ is the resistivity times an equal path, and its mean is that of the mean conductivity. The Hall mobility is the size of the mean R over the mean resistivity, so in an anisotropic metal it mixes directions. It's left out where the anisotropy is extreme, or puts it above the mobility for every choice of axes. The ballistic conductance is per area of the named plane. x lies along a, y in the plane of a and b, and z at right angles to both.", "tests": "Our tests, as shares of a Hall tensor's largest component (or of 0.5e-10 m³/C, if that is more), for assumed scattering: in the main method, finer meshes and sheets moved about 4,000 metals' tensors at 0 K by a median 0.3%, about one in 100 by over 10%, and the worst by 56%. Our own sum over the triangles stands in for the orbits where the usual sheets failed, where ρλ differs over tenfold between directions, or where the tensors at 0 and 295 K lie very far apart. In PBEsol, VASP with BoltzTraP2 repeated 131 cells of up to 8 atoms within a median 2.5% for equal paths and 5% for equal times, though a tenth were over about 20% off, and the worst 73%. The finer settings moved the mean transverse magnetoresistance at 100 T nm by a median 0.3% of itself and up to 20%, where it's over 0.001%. HSE06's k-mesh is twice as coarse as the others', and neither it nor the phonons' meshes were tested.", "lab_check": "Our Hall coefficients missed their lab check, which was fixed beforehand for equal paths. In 15 nonmagnetic compounds at room temperature, two of them silicides and none an aluminide, the main method's differed from the measured ones by a median 59%, with one sign wrong, and 5 of 14 elements' signs were wrong too. For equal times the compounds' differed by 57%, with no sign wrong. With the phonons' own scattering they differed by 39%, with no sign wrong, in the 14 that gave a value. Most of the measurements are of films or were read off figures, and three doubtful ones were left out. Other studies of three of our worst misses, which we looked for only afterwards, differ from those used by up to tenfold and lie nearer to ours, so these figures may overstate our errors up to twofold.", "series": ["Crystals in I4/mmm with 2 P, 2 Ru and 1 X in the primitive cell: Hall coefficients", "Crystals in I4/mmm with 2 P, 1 Sr and 2 X in the primitive cell: Hall coefficients", "Crystals in I4/mmm with 2 Ru, 1 Sr and 2 X in the primitive cell: Hall coefficients"], "with_the_phonons'_scattering": "Its phonons weren't calculated, so its stability is unchecked too.", "Hall_coefficient_at_295_K_for_assumed_scattering_1e-10_m3_C": {"r²SCAN": {"equal_mean_free_paths": {"field along a": 4.39, "field along c": -3.43, "mean": 1.79}, "equal_relaxation_times": {"field along a": 4.33, "field along c": -6.54, "mean": 0.71}}, "PBEsol": {"equal_mean_free_paths": {"field along a": 4.24, "field along c": -4.04, "mean": 1.48}, "equal_relaxation_times": {"field along a": 4.25, "field along c": -6.8, "mean": 0.565}}, "LAK": {"equal_mean_free_paths": {"field along a": 4.46, "field along c": -2.64, "mean": 2.09}, "equal_relaxation_times": {"field along a": 4.46, "field along c": -6.11, "mean": 0.933}}, "HSE06": {"equal_mean_free_paths": {"field along a": 4.76, "field along c": -6.85, "mean": 0.89}, "equal_relaxation_times": {"field along a": 4.58, "field along c": -9.51, "mean": -0.119}}, "r²SCAN with spin–orbit coupling": {"equal_mean_free_paths": {"field along a": 4.34, "field along c": -3.33, "mean": 1.78}, "equal_relaxation_times": {"field along a": 4.3, "field along c": -6.59, "mean": 0.672}}}, "its_mean_for_equal_paths": {"sign": "All 5 methods with a value have it positive, though they share that assumption.", "range_across_methods_1e-10_m3_C": 1.2, "as_percent_of_their_mean_size": 75.0, "equal_times_give_the_opposite_sign_in": ["HSE06"]}, "from_that_mean": {"r²SCAN": {"sign": "as of holes", "Hall_density_1e22_per_cm3": 3.49, "Hall_density_per_atom": 0.643, "Hall_mobility_for_each_nm_of_path_cm2_V_s": 0.878}, "PBEsol": {"sign": "as of holes", "Hall_density_1e22_per_cm3": 4.21, "Hall_density_per_atom": 0.776, "Hall_mobility_for_each_nm_of_path_cm2_V_s": 0.725}, "LAK": {"sign": "as of holes", "Hall_density_1e22_per_cm3": 2.98, "Hall_density_per_atom": 0.549, "Hall_mobility_for_each_nm_of_path_cm2_V_s": 1.04}, "r²SCAN with spin–orbit coupling": {"sign": "as of holes", "Hall_density_1e22_per_cm3": 3.5, "Hall_density_per_atom": 0.645, "Hall_mobility_for_each_nm_of_path_cm2_V_s": 0.877}}, "by_band_in_r²SCAN_for_equal_paths": {"about": "The bands near the Fermi level, upwards in energy, but for those with next to no part. Two that a screw axis sticks together on a face of the zone count as one.", "bands": [{"percent_of_the_conductivity": 1.3, "part_of_the_mean_Hall_coefficient_1e-10_m3_C": 0.457}, {"percent_of_the_conductivity": 7.3, "part_of_the_mean_Hall_coefficient_1e-10_m3_C": 1.11}, {"percent_of_the_conductivity": 41.9, "part_of_the_mean_Hall_coefficient_1e-10_m3_C": 2.87}, {"percent_of_the_conductivity": 29.2, "part_of_the_mean_Hall_coefficient_1e-10_m3_C": -1.35}, {"percent_of_the_conductivity": 20.2, "part_of_the_mean_Hall_coefficient_1e-10_m3_C": -1.29}]}, "magnetoresistance": {"about": "The rise of the resistivity in a field, in % and to no finer than 0.001, for equal paths. It depends only on the field times the path. A mean is over fields and currents along x, y and z. These values have no lab check.", "transverse_mean": {"r²SCAN": {"100 T nm": 0.36, "1000 T nm": 16.0}, "PBEsol": {"100 T nm": 0.36, "1000 T nm": 16.0}, "LAK": {"100 T nm": 0.35, "1000 T nm": 17.0}, "HSE06": {"100 T nm": 0.38, "1000 T nm": 13.0}, "r²SCAN with spin–orbit coupling": {"100 T nm": 0.34, "1000 T nm": 17.0}}, "longitudinal_mean": {"r²SCAN": {"100 T nm": 0.056, "1000 T nm": 1.7}, "PBEsol": {"100 T nm": 0.058, "1000 T nm": 1.7}, "LAK": {"100 T nm": 0.054, "1000 T nm": 1.7}, "HSE06": {"100 T nm": 0.054, "1000 T nm": 1.6}, "r²SCAN with spin–orbit coupling": {"100 T nm": 0.048, "1000 T nm": 1.7}}, "in_r²SCAN_at_100_T_nm": {"field along x": {"current along x": 0.056, "current along y": 0.16, "current along z": 0.35}, "field along y": {"current along x": 0.16, "current along y": 0.056, "current along z": 0.35}, "field along z": {"current along x": 0.57, "current along y": 0.57, "current along z": 0.057}}}, "Fermi_surface": {"r²SCAN": {"rho_lambda_1e-16_ohm_m2": {"along a": 19.0, "along c": 23.9, "mean": 20.4}, "mean_speed_1e5_m_s": 6.01, "ballistic_conductance_1e15_S_m2": {"(001)": 0.3, "(100)": 0.381, "(110)": 0.374, "(101)": 0.383, "(111)": 0.372}}, "PBEsol": {"rho_lambda_1e-16_ohm_m2": {"along a": 19.5, "along c": 22.7, "mean": 20.4}, "mean_speed_1e5_m_s": 5.69, "ballistic_conductance_1e15_S_m2": {"(001)": 0.313, "(100)": 0.374, "(110)": 0.365, "(101)": 0.38, "(111)": 0.366}}, "LAK": {"rho_lambda_1e-16_ohm_m2": {"along a": 18.2, "along c": 25.7, "mean": 20.2}, "mean_speed_1e5_m_s": 6.03, "ballistic_conductance_1e15_S_m2": {"(001)": 0.286, "(100)": 0.393, "(110)": 0.386, "(101)": 0.391, "(111)": 0.381}}, "HSE06": {"rho_lambda_1e-16_ohm_m2": {"along a": 21.8, "along c": 24.3, "mean": 22.6}, "mean_speed_1e5_m_s": 7.16, "ballistic_conductance_1e15_S_m2": {"(001)": 0.282, "(100)": 0.33, "(110)": 0.328, "(101)": 0.34, "(111)": 0.332}}, "r²SCAN with spin–orbit coupling": {"rho_lambda_1e-16_ohm_m2": {"along a": 18.8, "along c": 24.1, "mean": 20.3}, "mean_speed_1e5_m_s": 5.97, "ballistic_conductance_1e15_S_m2": {"(001)": 0.3, "(100)": 0.383, "(110)": 0.376, "(101)": 0.385, "(111)": 0.373}}}, "at_0_K": {"Hall_coefficient_1e-10_m3_C": {"r²SCAN": {"equal_mean_free_paths": {"field along a": 4.47, "field along c": -3.58, "mean": 1.79}, "equal_relaxation_times": {"field along a": 4.36, "field along c": -6.59, "mean": 0.713}}}, "largest_change_of_a_component_with_finer_meshes_and_sheets_in_r²SCAN": {"equal_mean_free_paths": {"1e-10_m3_C": 0.007, "percent_of_the_largest_component": 0.2}, "equal_relaxation_times": {"1e-10_m3_C": 0.003, "percent_of_the_largest_component": 0.0}}}, "copper_calculated_likewise": {"Hall_coefficient_at_295_K_1e-10_m3_C": {"with_the_phonons'_scattering": {"r²SCAN": -0.399, "PBEsol": -0.389, "RPBE": -0.477}, "equal_mean_free_paths": {"r²SCAN": -0.357, "PBEsol": -0.358, "LAK": -0.35, "HSE06": -0.375}, "equal_relaxation_times": {"r²SCAN": -0.452, "PBEsol": -0.453, "LAK": -0.444, "HSE06": -0.472}}, "transverse_magnetoresistance_at_100_T_nm_percent": {"r²SCAN": 0.027, "PBEsol": 0.027, "LAK": 0.027, "HSE06": 0.028}}, "structure_in_r²SCAN": {"conventional_cell": {"lengths_A": [4.0308, 4.0308, 11.3337], "angles_deg": [90.0, 90.0, 90.0]}, "primitive_vectors_A": [[-2.0154, 2.0154, 5.6669], [2.0154, -2.0154, 5.6669], [2.0154, 2.0154, -5.6669]], "fractional_sites": [["Sr", 0.0, 0.0, 0.0], ["Ru", 0.75, 0.25, 0.5], ["Ru", 0.25, 0.75, 0.5], ["P", 0.3497, 0.3497, 0.0], ["P", 0.6503, 0.6503, 0.0]]}, "run_times": ["r²SCAN relaxation of the crystal, with a search for lower electronic states, in our DFT code (5 atoms): 615 s on 32 vCPUs (Intel Xeon).", "r²SCAN Fermi sheets at 295 K, with their orbits in a magnetic field, in our DFT code (5 atoms): 48 s on 16 vCPUs (AMD EPYC).", "r²SCAN Fermi sheets at 0 K, with their orbits in a magnetic field, in our DFT code, 2 runs (5 atoms): 29 to 31 s each on 16 vCPUs (AMD EPYC, Intel Xeon).", "PBEsol Fermi sheets at 295 K, with their orbits in a magnetic field, in our DFT code (5 atoms): 26 s on 16 vCPUs (AMD EPYC).", "LAK Fermi sheets at 295 K, with their orbits in a magnetic field, in our DFT code (5 atoms): 54 s on 16 vCPUs (Intel Xeon).", "HSE06 Fermi sheets at 295 K, with their orbits in a magnetic field, in our DFT code (5 atoms): 63 s on 16 vCPUs (AMD EPYC).", "r²SCAN with spin–orbit coupling Fermi sheets at 295 K, with their orbits in a magnetic field, in our DFT code (5 atoms): 102 s on 16 vCPUs (Intel Xeon)."]}